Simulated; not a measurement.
{"formula": "AgGaO2", "space_group": "R-3m", "property": "relaxed structure and ground state", "method": {"name": "PBE0", "program": "dft", "in_general": "The crystal is relaxed with density functional theory in a plane-wave PAW code, using PBE0, a hybrid functional with a quarter of exact exchange, with spin. DFT starts from a learned potential's guess (PET-MAD or PET-OMat) where that lies near the starting structure, and from the starting structure too where the guess goes far. A few collinear magnetic orders are tried wherever a moment survives, and the relaxation keeps the starting symmetry unless such an order lowers it. All this is at 0 K, for perfectly ordered crystals, without zero-point energy, spin–orbit coupling, a Hubbard U or long-range dispersion forces. Here r²SCAN relaxes each crystal first and searches its magnetic orders. PBE0 then relaxes it again on a coarser k-mesh, and its energy is corrected to the usual mesh by the change that r²SCAN shows between the two. In HSE06, where we tested it, that leaves an error of about 2 meV per atom in an insulator, and up to 20 in a metal. Where both functionals give a crystal no moments and a gap of over 0.15 eV, and r²SCAN shows that the coarser mesh displaces its structure, that is corrected in the same way.", "caveats": ["Here k is in the reciprocal axes of the conventional cell. PBE0 is meant for wide gaps. In our tests, those that it put under 5 eV were 0.5 eV too wide on average, though ZnO's and AgCl's were a little too narrow."]}, "structure": {"cell": {"a": 2.997, "c": 18.555}, "sites": [["Ag", "3a", 0, 0, 0], ["Ga", "3b", 0, 0, 0.5], ["O", "6c", 0, 0, 0.1129]], "relaxed_in": "PBE0", "starting_structure": "a calculated one from the Open Quantum Materials Database", "before_relaxation": {"space_group": "R-3m", "cell": {"a": 2.991, "c": 18.741}, "sites": [["Ag", "3a", 0, 0, 0], ["Ga", "3b", 0, 0, 0.5], ["O", "6c", 0, 0, 0.1125]]}}, "values": {"volume_Å3_per_atom": 12.02, "density_g_per_cm3": 7.24, "formation_energy_eV_per_atom": -1.298, "band_gap_eV": 2.74, "least_direct_gap_eV": 4.18, "magnetic_order": "none"}, "notes_on_the_results": {"notes": ["Relaxed AgGaO₂: space group R-3m, 4 atoms in the primitive cell, 12.02 Å³ per atom, 7.24 g/cm³", "Neighbours: Ag has 2 O at 2.09 Å (180° apart) and 6 Ag at 3.00 Å. Ga has 6 O at 2.00 Å [GaO₆ octahedron, angles 83 to 97°]. O has 3 Ga at 2.00 Å and 1 Ag at 2.09 Å. The shortest Ga–Ga distance is 3.00 Å and Ag–Ga 3.54 Å.", "Formation energy: −1.298 eV per atom, from fcc Ag (space group Fm-3m), α-Ga (space group Cmce) and O₂ molecules.", "Magnetism: no moments. No lower state with moments came from a search in r²SCAN.", "r²SCAN had relaxed the crystal to 11.97 Å³ per atom.", "Band gap (PBE0): 2.74 eV, indirect, from the zone-boundary point k = (0, 0.5, 1) to Γ. The least direct gap is 4.18 eV, at Γ. On this structure r²SCAN's gap is 1.10 eV, and its least direct gap is 2.35 eV. Here k is in the reciprocal axes of the conventional cell. PBE0 is meant for wide gaps. In our tests, those that it put under 5 eV were 0.5 eV too wide on average, though ZnO's and AgCl's were a little too narrow."]}, "run_times": {"this_calculation": ["r²SCAN single point, 7 runs: from 3 s (4 atoms, 200 k-points, light settings) to 7 s (4 atoms, 800 k-points) on 4 vCPUs, summing to 34 s.", "r²SCAN relaxation (4 atoms, 256 k-points, 6 steps): 5 s on 4 vCPUs (Intel Xeon 6975P-C).", "PBE0 relaxation (4 atoms, 100 k-points, 5 steps): 8 s on 16 vCPUs (AMD EPYC).", "r²SCAN single point with band energies, 2 runs (4 atoms, 256 k-points): 6 s (bands at 21 k-points) and 8 s (bands at 150 k-points) on 4 vCPUs (Intel Xeon).", "PBE0 single point (4 atoms, 432 k-points): 9 s on 16 vCPUs (Intel Xeon).", "Together these used 8.1 vCPU-minutes."]}}